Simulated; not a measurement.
{"material": "amorphous Al₀.₈Hf₀.₂O₀.₉₇N₀.₄₂ on GaN", "family": "amorphous insulators on GaN and silicon carbide", "design": {"channel": "GaN", "host": "Al", "guest": "Hf", "share": 0.2, "nitrogen": 0.3}, "what": "one cell of amorphous Al₀.₈Hf₀.₂O₀.₉₇N₀.₄₂", "formula": "Al41Hf10N21O50", "method": "Quenched from the melt with the learned potential PET-MAD, which also gave the vibrations, and relaxed with its cell in r²SCAN (our DFT code). The gap with vibrations is from one snapshot, so its difference from the gap at rest is noisy. A gap is at Γ. It passes over one filled level for every 20 anions, and up to as many empty ones that are spread over fewer than ten atoms. The optical permittivity is from r²SCAN in VASP.", "check_against_measurements": {"summary": "Barriers for holes were compared with 18 photoemission values from three groups, mostly of simple oxides on GaN. A change of insulator within one group's values was 0.63 eV off, against 1.03 eV for predicting no change, but among the metal oxides alone it was hardly better than predicting no change. Barriers for electrons failed the same check (1.6 eV off, no better than no change), and oxynitrides, the interface's own dipole and the other properties are unchecked.", "properties": {"barrier for holes": {"bar": "missed, with an error in a change of 0.63 eV, where 0.5 was allowed and predicting no change gives 1.03", "least_change_taken_as_resolved": "0.65 eV"}}, "failed": {"barrier for electrons": "an error in a change of 1.63 eV, against a bar of 0.50 and 1.60 for predicting no change"}}, "known_limit": "Against 12 measured cases on GaN and SiC, ten of this method's conduction edges were within about 0.8 eV, as often high as low. MgO's was about 3 eV too low, and that of an oxide of Al and Ti 1.5 eV too high. So a change in the barrier for electrons between insulators was no better than predicting none.", "caveats": ["By our own rule, a cell is partly crystallised if its cations' strongest Bragg peak is over half a perfect crystal's. Glassy ones have 0.15 to 0.4 of it, and some lie between.", "The hybrid's gaps of these glasses can miss those of real films by about 2 eV either way. Silica's is 9.9 eV against a measured 8.9 (Afanas'ev and Stesmans, 2000), and MgO's barriers on GaN are 2.3 eV for holes and 0.1 for electrons, against a measured 1.2 and 2.8 (Supardan and colleagues, 2019)."], "quench_ps": 13.8, "partly_crystallised": false, "gap_ev": {"r2scan": 3.36, "hse06": 4.198, "dielectric_dependent_pbe0": 5.131, "dielectric_dependent_pbe0_with_vibrations": 5.044}, "cations": {"Al": {"anions_around": 4.341, "median_bond_angstrom": 1.844}, "Hf": {"anions_around": 6.2, "median_bond_angstrom": 2.137}}, "largest_force_left_ev_angstrom": 0.032, "structure_from_learned_potential": {"lattice_angstrom": [[11.184, 0.0, 0.0], [0.0, 11.184, 0.0], [0.0, 0.0, 11.184]], "sites_fractional": [["Hf", 0.4008, 0.6911, 0.8107], ["O", 0.4248, 0.5405, 0.514], ["N", 0.8393, 0.4587, 0.7283], ["O", 0.9188, 0.5154, 0.4803], ["Al", 0.1958, 0.1586, 0.3218], ["O", 0.7553, 0.649, 0.8442], ["O", 0.439, 0.5818, 0.9409], ["Al", 0.5446, 0.6316, 0.5606], ["Al", 0.808, 0.3022, 0.649], ["Al", 0.8052, 0.8777, 0.0567], ["O", 0.1232, 0.1769, 0.4674], ["O", 0.6, 0.7707, 0.5101], ["O", 0.6133, 0.0457, 0.8453], ["Al", 0.9641, 0.2064, 0.4858], ["O", 0.0986, 0.4554, 0.6466], ["Al", 0.4999, 0.8858, 0.0235], ["N", 0.8614, 0.1178, 0.3339], ["Hf", 0.4474, 0.6106, 0.1291], ["N", 0.3717, 0.7837, 0.4469], ["Al", 0.1175, 0.1261, 0.0731], ["O", 0.8042, 0.3953, 0.2366], ["N", 0.0289, 0.5579, 0.2544], ["O", 0.993, 0.6277, 0.8528], ["Al", 0.6817, 0.5345, 0.7436], ["O", 0.5784, 0.4399, 0.349], ["N", 0.9386, 0.85, 0.3534], ["Al", 0.1754, 0.3793, 0.9444], ["O", 0.5439, 0.6356, 0.7182], ["O", 0.3463, 0.0859, 0.8481], ["N", 0.434, 0.8647, 0.8662], ["Al", 0.0834, 0.9246, 0.3554], ["Al", 0.3189, 0.3111, 0.1632], ["O", 0.4211, 0.3045, 0.3002], ["O", 0.4827, 0.2574, 0.8828], ["Al", 0.5547, 0.3572, 0.2134], ["Al", 0.0635, 0.305, 0.7204], ["O", 0.4173, 0.7787, 0.0998], ["N", 0.8481, 0.8973, 0.897], ["Al", 0.6908, 0.6981, 0.2263], ["O", 0.2044, 0.232, 0.7009], ["Al", 0.1499, 0.6006, 0.1535], ["Hf", 0.1161, 0.4342, 0.3739], ["N", 0.0207, 0.3477, 0.8829], ["O", 0.022, 0.1143, 0.9371], ["Al", 0.459, 0.4169, 0.927], ["N", 0.7369, 0.9982, 0.5044], ["Al", 0.6613, 0.1228, 0.0671], ["O", 0.5719, 0.1765, 0.4411], ["Al", 0.9877, 0.9653, 0.9199], ["O", 0.1564, 0.9122, 0.4933], ["Al", 0.4283, 0.4119, 0.4213], ["Al", 0.9133, 0.2325, 0.9603], ["O", 0.411, 0.2343, 0.632], ["O", 0.6098, 0.4325, 0.8465], ["O", 0.9585, 0.208, 0.1234], ["N", 0.2697, 0.3853, 0.4791], ["Al", 0.2564, 0.5236, 0.5706], ["Al", 0.8872, 0.2657, 0.2588], ["O", 0.6706, 0.5328, 0.5702], ["O", 0.2771, 0.6394, 0.6764], ["O", 0.8572, 0.5142, 0.0243], ["N", 0.213, 0.9884, 0.0239], ["O", 0.2322, 0.7377, 0.8715], ["O", 0.485, 0.9594, 0.3606], ["Al", 0.4755, 0.0024, 0.7865], ["Hf", 0.9689, 0.6749, 0.4001], ["O", 0.3087, 0.3849, 0.8518], ["N", 0.4444, 0.4055, 0.0982], ["O", 0.1891, 0.3162, 0.2562], ["Al", 0.2642, 0.7121, 0.3544], ["Hf", 0.7472, 0.4557, 0.423], ["O", 0.224, 0.2456, 0.0296], ["Al", 0.6382, 0.2658, 0.8484], ["Al", 0.926, 0.0488, 0.1956], ["Al", 0.5479, 0.1607, 0.5981], ["N", 0.782, 0.2937, 0.484], ["O", 0.3227, 0.1441, 0.1885], ["O", 0.8, 0.6107, 0.3065], ["N", 0.5052, 0.0425, 0.0829], ["Hf", 0.243, 0.9158, 0.852], ["O", 0.9778, 0.929, 0.0858], ["O", 0.8108, 0.7291, 0.1093], ["Al", 0.7456, 0.6298, 0.9996], ["Al", 0.1351, 0.882, 0.1289], ["O", 0.987, 0.3189, 0.368], ["Al", 0.5277, 0.8069, 0.3691], ["Al", 0.9604, 0.5347, 0.6321], ["O", 0.063, 0.8827, 0.8066], ["N", 0.0967, 0.0504, 0.24], ["O", 0.5382, 0.6735, 0.283], ["Hf", 0.3537, 0.9478, 0.5104], ["O", 0.6618, 0.238, 0.6908], ["N", 0.7498, 0.2218, 0.9606], ["N", 0.5032, 0.9998, 0.6249], ["O", 0.1775, 0.8214, 0.2722], ["N", 0.9481, 0.2227, 0.6467], ["O", 0.62, 0.2138, 0.1997], ["O", 0.6321, 0.5978, 0.1017], ["N", 0.1574, 0.631, 0.4597], ["Al", 0.1247, 0.6491, 0.9388], ["Al", 0.7963, 0.9234, 0.3771], ["Al", 0.3481, 0.2427, 0.7833], ["Al", 0.6951, 0.9159, 0.8522], ["N", 0.1729, 0.5179, 0.0195], ["O", 0.6504, 0.8452, 0.9926], ["O", 0.2882, 0.6012, 0.2402], ["O", 0.7771, 0.0197, 0.1244], ["N", 0.9758, 0.7083, 0.6134], ["O", 0.111, 0.735, 0.0722], ["O", 0.7191, 0.8427, 0.7133], ["Al", 0.6412, 0.9049, 0.5893], ["Al", 0.8815, 0.5259, 0.1848], ["O", 0.6846, 0.8418, 0.2952], ["Hf", 0.157, 0.7642, 0.6035], ["Al", 0.3526, 0.0896, 0.0305], ["Al", 0.9216, 0.4812, 0.8772], ["Al", 0.2605, 0.2315, 0.5472], ["Al", 0.7307, 0.1448, 0.4366], ["Hf", 0.886, 0.7649, 0.77], ["Hf", 0.4792, 0.1159, 0.2854], ["O", 0.2788, 0.8921, 0.6746], ["O", 0.3231, 0.1177, 0.4231]]}, "structure_after_r2scan": {"lattice_angstrom": [[11.089, -0.147, -0.025], [-0.147, 11.226, -0.056], [-0.025, -0.056, 11.251]], "sites_fractional": [["Hf", 0.4025, 0.6869, 0.8135], ["O", 0.4261, 0.5413, 0.5104], ["N", 0.8387, 0.4591, 0.7272], ["O", 0.918, 0.5173, 0.4825], ["Al", 0.1936, 0.1601, 0.3231], ["O", 0.7554, 0.6496, 0.8466], ["O", 0.4425, 0.5793, 0.941], ["Al", 0.5467, 0.6323, 0.5621], ["Al", 0.807, 0.3039, 0.6471], ["Al", 0.8045, 0.8768, 0.0579], ["O", 0.1204, 0.1736, 0.4668], ["O", 0.6015, 0.772, 0.5115], ["O", 0.6185, 0.0385, 0.8494], ["Al", 0.9625, 0.2091, 0.4844], ["O", 0.1015, 0.4582, 0.6497], ["Al", 0.4995, 0.8805, 0.0228], ["N", 0.8608, 0.1186, 0.3338], ["Hf", 0.444, 0.6082, 0.129], ["N", 0.3708, 0.786, 0.4508], ["Al", 0.1191, 0.1282, 0.0732], ["O", 0.8019, 0.3944, 0.2378], ["N", 0.0273, 0.5581, 0.2514], ["O", 0.9916, 0.6266, 0.8524], ["Al", 0.6826, 0.536, 0.7438], ["O", 0.5783, 0.4429, 0.3477], ["N", 0.9384, 0.8485, 0.3601], ["Al", 0.1755, 0.3829, 0.945], ["O", 0.5446, 0.6341, 0.7186], ["O", 0.3486, 0.0836, 0.8499], ["N", 0.4343, 0.8624, 0.8648], ["Al", 0.0843, 0.9245, 0.3559], ["Al", 0.3192, 0.3083, 0.1604], ["O", 0.4214, 0.3033, 0.2986], ["O", 0.4841, 0.257, 0.8822], ["Al", 0.5565, 0.3576, 0.2127], ["Al", 0.0627, 0.3085, 0.7215], ["O", 0.4115, 0.7732, 0.0945], ["N", 0.849, 0.8931, 0.9001], ["Al", 0.69, 0.699, 0.2285], ["O", 0.2016, 0.2327, 0.7024], ["Al", 0.1479, 0.6059, 0.1509], ["Hf", 0.1205, 0.4379, 0.3658], ["N", 0.0183, 0.3495, 0.8838], ["O", 0.0187, 0.1142, 0.9411], ["Al", 0.4609, 0.4159, 0.9277], ["N", 0.739, 0.0016, 0.506], ["Al", 0.6614, 0.1218, 0.0643], ["O", 0.5701, 0.1745, 0.441], ["Al", 0.9901, 0.9635, 0.9261], ["O", 0.1603, 0.91, 0.4905], ["Al", 0.4271, 0.4129, 0.418], ["Al", 0.914, 0.2329, 0.9631], ["O", 0.408, 0.2294, 0.6322], ["O", 0.6116, 0.4343, 0.8473], ["O", 0.9587, 0.2094, 0.1266], ["N", 0.2683, 0.3837, 0.4787], ["Al", 0.2573, 0.5227, 0.5694], ["Al", 0.8851, 0.267, 0.26], ["O", 0.6717, 0.5344, 0.5703], ["O", 0.2846, 0.6397, 0.6724], ["O", 0.8539, 0.5161, 0.0241], ["N", 0.2095, 0.9887, 0.0212], ["O", 0.2306, 0.7347, 0.863], ["O", 0.4823, 0.9584, 0.3558], ["Al", 0.4788, 0.001, 0.7877], ["Hf", 0.9692, 0.6742, 0.401], ["O", 0.3102, 0.3832, 0.8529], ["N", 0.4457, 0.4041, 0.0974], ["O", 0.1904, 0.3138, 0.2556], ["Al", 0.2642, 0.713, 0.354], ["Hf", 0.7474, 0.4563, 0.4249], ["O", 0.2183, 0.2527, 0.0309], ["Al", 0.6406, 0.2704, 0.8495], ["Al", 0.9249, 0.0517, 0.1948], ["Al", 0.5467, 0.1611, 0.5977], ["N", 0.7813, 0.2949, 0.4826], ["O", 0.3236, 0.1441, 0.18], ["O", 0.7986, 0.6109, 0.3073], ["N", 0.5058, 0.0371, 0.0826], ["Hf", 0.2431, 0.9125, 0.8503], ["O", 0.9753, 0.9288, 0.0895], ["O", 0.8095, 0.7301, 0.1122], ["Al", 0.7426, 0.6306, 0.0009], ["Al", 0.1332, 0.8844, 0.1302], ["O", 0.9884, 0.322, 0.3686], ["Al", 0.529, 0.8088, 0.3715], ["Al", 0.9632, 0.536, 0.6337], ["O", 0.0611, 0.8804, 0.8119], ["N", 0.0978, 0.048, 0.2388], ["O", 0.5339, 0.6774, 0.2814], ["Hf", 0.3538, 0.9511, 0.5084], ["O", 0.6603, 0.2393, 0.6922], ["N", 0.7496, 0.2254, 0.9618], ["N", 0.5058, 0.9995, 0.6266], ["O", 0.1761, 0.82, 0.2716], ["N", 0.9469, 0.2272, 0.6434], ["O", 0.619, 0.2138, 0.1975], ["O", 0.6307, 0.5951, 0.1053], ["N", 0.1588, 0.6281, 0.4578], ["Al", 0.1242, 0.6503, 0.9376], ["Al", 0.7994, 0.9265, 0.3808], ["Al", 0.347, 0.2404, 0.7844], ["Al", 0.6957, 0.9078, 0.8532], ["N", 0.1764, 0.5232, 0.0184], ["O", 0.649, 0.8379, 0.9929], ["O", 0.285, 0.5993, 0.2417], ["O", 0.776, 0.0205, 0.1213], ["N", 0.9817, 0.7083, 0.6146], ["O", 0.1102, 0.7381, 0.069], ["O", 0.7233, 0.8416, 0.7124], ["Al", 0.6449, 0.907, 0.5924], ["Al", 0.8767, 0.5263, 0.1839], ["O", 0.686, 0.8428, 0.2986], ["Hf", 0.164, 0.7624, 0.6012], ["Al", 0.3559, 0.0823, 0.0287], ["Al", 0.9179, 0.4811, 0.8776], ["Al", 0.2568, 0.2322, 0.549], ["Al", 0.7292, 0.1447, 0.436], ["Hf", 0.8918, 0.766, 0.7715], ["Hf", 0.4773, 0.1148, 0.2827], ["O", 0.2762, 0.9003, 0.6745], ["O", 0.3217, 0.117, 0.4176]]}, "run_times": ["r²SCAN and HSE06 on the channel's crystal in our DFT code (4 atoms): 11 s on 16 vCPUs (Intel Xeon).", "melt, quench and vibrations of the glass with PET-MAD, 6 runs (122 atoms): 2,250 to 2,827 s each on 4 vCPUs (AMD EPYC).", "r²SCAN relaxation of the glass in our DFT code, 6 runs (122 atoms): 107 to 563 s each on 16 vCPUs (AMD EPYC, Intel Xeon).", "levels of the glass in our DFT code, once with HSE06 and twice with dielectric-dependent PBE0, 6 runs (122 atoms): 237 to 898 s each on 16 vCPUs (AMD EPYC, Intel Xeon).", "melt and quench of the insulator on the channel with PET-MAD, 10 runs (305 atoms): 1,563 to 2,465 s each on 16 vCPUs (AMD EPYC).", "r²SCAN relaxation of the stack in our DFT code, 10 runs (395 atoms): 376 to 1,058 s each on 16 vCPUs (AMD EPYC, Intel Xeon)."]}